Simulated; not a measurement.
{"formula": "LiCa2BiSe4", "space_group": "P2/m", "property": "effective masses", "method": {"name": "r²SCAN+rVV10 without spin–orbit coupling or phonons, as the bare bands' conductivity masses, averaged over each edge's carriers at 300 K", "program": "The DFT code and BoltzTraP2 26.3.1", "known_error": "Without spin–orbit coupling, masses in compounds of Tl, Pb, Bi, Po or At can be far off, and in our tests on two lead chalcogenides were about four times the measured ones or more."}, "notes": ["A carrier's mass is the harmonic mean over directions.", "The distance to the next band is the least at one k-point, among the states within 0.1 eV of the edge.", "Spin–orbit coupling on its heavy atoms can change the masses markedly.", "Coordinates of k are in the reciprocal axes of the conventional cell.", "The remaining notes are on the crystal's structure and ground state.", "Without spin–orbit coupling, the gap in r²SCAN+rVV10 of a compound of Pb, Bi or Po can be far wider than the real one, as it is in PbTe and Bi₂Te₃.", "With spin–orbit coupling a gap in r²SCAN+rVV10 is usually too narrow, so it needn't be nearer the real one than the gap without."], "structure": {"cell": {"a": 7.136, "b": 4.157, "c": 7.141, "beta": 108.86}, "sites": [["Li", "1a", 0, 0, 0], ["Ca", "1f", 0, 0.5, 0.5], ["Ca", "1g", 0.5, 0, 0.5], ["Bi", "1e", 0.5, 0.5, 0], ["Se", "2m", 0.245, 0, 0.756], ["Se", "2n", 0.2469, 0.5, 0.2469]], "relaxed_in": "r²SCAN+rVV10", "starting_structure": "a calculated one from the Alexandria database"}, "values": {"electron_mass_mₑ": 0.31, "electron_masses_by_direction_mₑ": {"along b": 0.16, "at 6° from the normal to the bc plane": 0.42, "at 6° from c": 0.87}, "electron_density_of_states_mass_mₑ": 0.43, "effective_density_of_conduction_states_at_300_K_per_cm3": 7.1e+18, "conduction_bottom_at": "zone-boundary point k = (0, 0, 0.5)", "distance_to_the_next_conduction_band_eV": 0.62, "hole_mass_mₑ": 0.9, "hole_masses_by_direction_mₑ": {"along b": 0.65, "at 6° from [101]": 0.79, "at 6° from [10−1]": 1.8}, "hole_density_of_states_mass_mₑ": 2.5, "effective_density_of_valence_states_at_300_K_per_cm3": 9.7e+19, "valence_top_at": "near k = (0, 0.08, 0)", "distance_to_the_next_valence_band_eV": 0.0}, "ground_state": {"method": "r²SCAN+rVV10", "program": "dft", "energy_above_hull_meV_per_atom": 49, "magnetic_order": "none"}, "notes_on_the_results": {"notes": ["The valence band comes within 0.02 eV of its top at Γ too."]}, "run_times": {"this_property": ["r²SCAN+rVV10 single point with band energies, 3 runs (8 atoms, 54 k-points): from 17 s (bands at 14 k-points) to 18 s (bands at 1 k-point) on 4 vCPUs (Intel Xeon), summing to 53 s.", "r²SCAN+rVV10 single point with band energies, 4 runs (8 atoms, 54 k-points): from 5 s (bands at 291 k-points) to 10 s (bands at 257 k-points) on 16 vCPUs, summing to 28 s.", "BoltzTraP2, band interpolation and Boltzmann transport (8 atoms, 5 bands, 604 irreducible k-points): 27 s on 4 vCPUs (AMD EPYC).", "Together these used 13 vCPU-minutes."]}}